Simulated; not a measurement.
{"formula": "ScPd5Sb", "space_group": "P4/mmm", "property": "relaxed structure and formation energy", "method": {"name": "r²SCAN", "program": "dft", "known_error": "On alloys and other crystals with few anions or none in our tests, it missed measured formation enthalpies by 0.05 eV per atom and volumes by 1.5% on average. Its competing phases and elements may have used any of our builds. Put on one zero, their energies agreed within 0.13 meV per atom in nine of ten, but about one magnetic run in fifty ended in another state."}, "notes": ["A learned potential took the relaxation's first steps, and DFT finished it. No distortion of lower symmetry was looked for, except any that an order of spins or orbitals brings, so the crystal may be unstable against one.", "The values with spin–orbit coupling rest on a further run, with no atom moved. All the others leave it out.", "The hull is built from a list of measured and predicted phases of these elements, in the same method. Most of those were relaxed by a learned potential and then loosely by DFT, which in a few left the potential's cell as it was.", "In our tests the cohesive energies of 22 transition metals missed by 0.4 eV per atom on average, and a compound carries its elements' errors in proportion.", "The states at the Fermi level are averaged over about 0.1 eV.", "A label such as Pd1 counts that element's sites, in the structure's order.", "The formation energy is relative to hcp Sc (ferromagnetic in r²SCAN, unlike the real metal; the moments lower that metal by about 40 meV per Sc atom), fcc Pd (ferromagnetic in r²SCAN, unlike the real metal; the moments lower that metal by about 10 meV per Pd atom) and rhombohedral Sb.", "Our list of phases has no other structure of this formula, so none was compared."], "structure": {"cell": {"a": 4.053, "c": 7.303}, "sites": [["Sc", "1a", 0, 0, 0], ["Pd", "1c", 0.5, 0.5, 0], ["Pd", "4i", 0, 0.5, 0.2654], ["Sb", "1d", 0.5, 0.5, 0.5]], "relaxed_in": "r²SCAN", "before_relaxation": {"source": "a calculated one from the Open Quantum Materials Database", "space_group": "P4/mmm", "cell": {"a": 4.081, "c": 7.32}, "sites": [["Sc", "1a", 0, 0, 0], ["Pd", "1c", 0.5, 0.5, 0], ["Pd", "4i", 0, 0.5, 0.2665], ["Sb", "1d", 0.5, 0.5, 0.5]]}}, "values": {"formation_energy_eV_per_atom": -0.713, "energy_above_hull_meV_per_atom": 0, "cohesive_energy_eV_per_atom": 4.58, "band_gap_eV": 0.0, "states_at_fermi_level_per_eV_per_atom": 0.21, "unenhanced_sommerfeld_coefficient_mJ_per_K2_per_mol_of_atoms": 0.49, "density_g_per_cm3": 9.67, "volume_Å3_per_atom": 17.14, "magnetic_order": "none", "formation_energy_with_spin_orbit_eV_per_atom": -0.707, "band_gap_with_spin_orbit_eV": 0.0, "states_at_fermi_level_with_spin_orbit_per_eV_per_atom": 0.21, "dimensions_of_bonding": 3, "is_polar": false, "nearest_neighbours_Å": {"Pd–Sb": 2.65, "Pd–Pd": 2.8, "Sc–Pd": 2.8}, "neighbours": {"Sc": "12 Pd (8 at 2.80 and 4 at 2.87 Å) [cuboctahedron]", "Pd1": "8 Pd at 2.80 Å and 4 Sc at 2.87 Å [cuboctahedron]", "Pd2": "2 Sb at 2.65 Å, 2 Sc at 2.80 Å and 7 Pd (2 at 2.80, 4 at 2.87 and 1 at 3.43 Å)", "Sb": "8 Pd at 2.65 Å [cube]"}, "lowest_mixture_of_other_formulas": [{"formula": "ScPd3", "space_group": "Pm-3m", "share_of_atoms": 0.49, "formation_energy_eV_per_atom": -0.867, "structure_is_from": "the Materials Project"}, {"formula": "Pd8Sb3", "space_group": "R-3c", "share_of_atoms": 0.449, "formation_energy_eV_per_atom": -0.45, "structure_is_from": "the Materials Project"}, {"formula": "ScPdSb", "space_group": "F-43m", "share_of_atoms": 0.061, "formation_energy_eV_per_atom": -1.141, "structure_is_from": "the Materials Project"}], "energy_above_that_mixture_meV_per_atom": -17}, "notes_on_the_results": {"notes": ["The relaxed crystal is itself among the listed phases, one from OQMD.", "No lower state came from starting with parallel spins.", "Its electrons could fill whole bands, but these overlap the next by at least 1.46 eV."]}, "run_times": {"relaxation_and_ground_state": ["The learned potential PET-MAD, first guess at the structure, which DFT may not use (7 atoms): 16 s on 4 vCPUs (AMD EPYC).", "r²SCAN single point, 5 runs (7 atoms): from 4 s (294 k-points, light settings) to 9 s (720 k-points) on 4 vCPUs, summing to 33 s.", "r²SCAN relaxation, 2 runs (7 atoms, 5 steps): 7 s (300 k-points) and 17 s (720 k-points) on 4 vCPUs.", "r²SCAN single point with band energies (7 atoms, 384 k-points, bands at 186 k-points): 12 s on 4 vCPUs (AMD EPYC 9R45).", "r²SCAN single point with density of states (7 atoms, 144 k-points, 1,152-point k-mesh for the density of states): 16 s on 4 vCPUs (Intel Xeon 6975P-C).", "r²SCAN+SOC single point with density of states (7 atoms, 144 k-points, 1,152-point k-mesh for the density of states): 23 s on 4 vCPUs (Intel Xeon 6975P-C).", "Together these used 8.3 vCPU-minutes."]}}